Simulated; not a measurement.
{"formula": "Sr2CrHfO6", "space_group": "I4/m", "property": "relaxed structure and formation energy", "method": {"name": "r²SCAN+U (U = 1 eV on Cr)", "program": "dft", "known_error": "On oxides and halides with a U in our tests, it missed measured formation enthalpies by 0.03 eV per atom and volumes by 1% on average. Its competing phases and elements may have used any of our builds. Put on one zero, their energies agreed within 0.13 meV per atom in nine of ten, but about one magnetic run in fifty ended in another state."}, "notes": ["A learned potential took the relaxation's first steps, and DFT finished it. No distortion of lower symmetry was looked for, except any that an order of spins or orbitals brings, so the crystal may be unstable against one.", "The values with spin–orbit coupling rest on a further run, with no atom moved and the spins started along c. All the others leave it out.", "The hull is built from a list of measured and predicted phases of these elements, in the same method. Most of those were relaxed by a learned potential and then loosely by DFT, which in a few left the potential's cell as it was.", "The energies of the metals with a U, and of O₂, F₂ and Cl₂, each have a shift that is fitted to measured formation enthalpies.", "A label such as O1 counts that element's sites, in the structure's order.", "The formation energy is relative to fcc Sr (ferromagnetic in r²SCAN, unlike the real metal; the moments lower that metal by about 8 meV per Sr atom), Cr's fitted energy, hcp Hf and O₂'s fitted energy.", "Its gap is called direct or indirect in the zone of the magnetic cell, which is twice as large as the crystal's primitive cell and folds its bands.", "r²SCAN+U can choose the wrong magnetic order, or give one to a crystal that really has none.", "With a U, an order of the d orbitals can distort a crystal far more than it really does."], "caution": "Some of these results are doubtful; see the notes after them.", "structure": {"cell": {"a": 5.54, "c": 8.068}, "sites": [["Sr", "4d", 0, 0.5, 0.25], ["Cr", "2a", 0, 0, 0], ["Hf", "2b", 0, 0, 0.5], ["O", "4e", 0, 0, 0.245], ["O", "8h", 0.2045, 0.2735, 0]], "relaxed_in": "r²SCAN+U (U = 1 eV on Cr)", "before_relaxation": {"source": "a calculated one from the Materials Project", "space_group": "Fm-3m", "cell": {"a": 8.007}, "sites": [["Sr", "8c", 0.25, 0.25, 0.25], ["Cr", "4a", 0, 0, 0], ["Hf", "4b", 0.5, 0.5, 0.5], ["O", "24e", 0.2426, 0, 0]]}}, "values": {"formation_energy_eV_per_atom": -3.175, "energy_above_hull_meV_per_atom": 27, "band_gap_eV": 0.44, "gap_is_direct": true, "least_direct_gap_eV": 0.44, "density_g_per_cm3": 6.73, "volume_Å3_per_atom": 12.38, "magnetic_order": "antiferromagnetic", "kind_of_order_is_decided_in_this_method": true, "net_moment_μB_per_formula_unit": 0.0, "formation_energy_with_spin_orbit_eV_per_atom": -3.175, "band_gap_with_spin_orbit_eV": 0.42, "dimensions_of_bonding": 3, "is_polar": false, "nearest_neighbours_Å": {"Cr–O": 1.89, "Hf–O": 2.06, "Sr–O": 2.63}, "neighbours": {"Sr": "12 O (4 at 2.63, 4 at 2.77 and 4 at 3.01 Å) [SrO₁₂ cuboctahedron]", "Cr": "6 O (4 at 1.89 and 2 at 1.98 Å) [CrO₆ octahedron]", "Hf": "6 O at 2.06 Å [HfO₆ octahedron]", "O1": "1 Cr at 1.98 Å, 1 Hf at 2.06 Å (Cr–O–Hf 180°) and 4 Sr at 2.77 Å", "O2": "1 Cr at 1.89 Å, 1 Hf at 2.06 Å (Cr–O–Hf 164°) and 4 Sr (2 at 2.63 and 2 at 3.01 Å)"}, "shortest_distances_of_other_pairs_Å": {"Sr–Cr": 3.43, "Sr–Hf": 3.43, "Sr–Sr": 3.92, "Cr–Hf": 3.92}, "lowest_mixture_of_other_formulas": [{"formula": "SrHfO3", "space_group": "Pnma", "share_of_atoms": 0.5, "formation_energy_eV_per_atom": -3.741, "structure_is_from": "the Materials Project"}, {"formula": "Sr3Cr2O8", "space_group": "C2", "share_of_atoms": 0.325, "formation_energy_eV_per_atom": -2.668, "structure_is_from": "the Materials Project"}, {"formula": "SrCr2O4", "space_group": "Pmmn", "share_of_atoms": 0.175, "formation_energy_eV_per_atom": -2.66, "structure_is_from": "the Materials Project"}], "energy_above_that_mixture_meV_per_atom": 27}, "notes_on_the_results": {"notes": ["The crystal's relaxation began in space group Fm-3m with 10 atoms in the primitive cell, and didn't keep that symmetry.", "Through its 12 O, Sr shares faces with 6 Sr, 4 Cr and 4 Hf, and corners with 12 Sr. Through its 6 O, Cr shares faces with 8 Sr, and corners with 6 Hf. Through its 6 O, Hf shares faces with 8 Sr, and corners with 6 Cr.", "Another structure of this formula, one from the Materials Project in space group C2/m, lies 2 meV per atom above the crystal, which counts as a tie, and has nearly the same volume.", "Against the structure on which the magnetic orders were first compared, the lowest one's relaxation strains the crystal by up to 1.5% and shifts atoms by up to 0.20 Å.", "Occupations of the d shells' natural orbitals, out of 1 for each spin, with U = 1 eV on Cr: Cr, majority 0.98 × 2, 0.42, 0.35, 0.32 and minority 0.34, 0.31, 0.20, 0.16 × 2.", "The electrons with a U may settle in several states, and this is the lowest that a search found in this cell. The orbitals with a U have less symmetry than the starting structure, and the atoms were free to follow.", "In our tests on oxides of tetravalent or pentavalent Cr, so narrow a gap in r²SCAN with a U was typically a quarter of HSE06's. So it may be several times too narrow, though the only one that we could set against measurement was too wide."]}, "run_times": {"relaxation_and_ground_state": ["The learned potential PET-OMat, first guess at the structure, which DFT may not use (10 atoms): 11 s on 4 vCPUs (AMD EPYC).", "r²SCAN+U single point, 28 runs: from 4 s (10 atoms, 4×4×4 k-mesh, spin-polarised) to 15 s (10 atoms, 128 k-points, spin-polarised, light settings) on 4 vCPUs (AMD EPYC), summing to 4.3 min.", "r²SCAN+U single point, 24 runs (spin-polarised): from 8 s (20 atoms, 63 k-points, light settings) to 6.8 min (40 atoms, 96 k-points) on 16 vCPUs, summing to 21 min.", "r²SCAN+U search for the lowest filling of the orbitals, 3 runs (spin-polarised, light settings): from 13 s (20 atoms, 12 k-points) to 57 s (10 atoms, 3×3×3 k-mesh) on 4 vCPUs (AMD EPYC), summing to 2.1 min.", "r²SCAN+U relaxation, 13 runs (spin-polarised): from 6 s (10 atoms, 7×7×7 k-mesh, 2 steps) to 5.2 min (40 atoms, 48 k-points, 10 steps) on 16 vCPUs, summing to 18 min.", "r²SCAN+U single point (10 atoms, 4×4×4 k-mesh, spin-polarised): 14 s on 4 vCPUs (AMD EPYC).", "r²SCAN+U single point with band energies, 4 runs (20 atoms, spin-polarised): from 22 s (60 k-points, bands at 12 k-points) to 2.2 min (192 k-points, bands at 274 k-points) on 16 vCPUs (Intel Xeon), summing to 4.0 min.", "r²SCAN+U+SOC single point with band energies (20 atoms, 60 k-points, bands at 12 k-points): 93 s on 16 vCPUs (Intel Xeon).", "Together these used 12 vCPU-hours."]}}